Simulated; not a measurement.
{"material": "amorphous Ga₂O₃ on monolayer MoSe₂", "family": "amorphous insulators on monolayer channels", "design": {"channel": "MoSe2", "host": "Ga", "guest": null, "share": 0.3, "nitrogen": 0}, "what": "one periodic stack of amorphous Ga₂O₃ and monolayer MoSe₂, with two interfaces", "formula": "Ga58Mo12H8O91Se24", "method": "A stack is periodic, with one perfect trigonal prismatic sheet of 12 formula units between the two faces of a film of the insulator. The film was melted and quenched alone by the learned potential PET-MAD, with every mass set to 25 u, and four hydrogens on each face, which extra anions balance (two H₂O in an oxide). Restraints kept it within 21 Å, the anions apart, and each hydrogen on an anion near its face. That potential, with D3's dispersion, laid the sheet on the film and set the stack's height. Then r²SCAN+rVV10 relaxed its atoms for up to about eight steps at Γ, and r²SCAN at one other k-point lined up the sheet and the film's middle by the potentials at their atoms. The insulator's edges are medians over 6 cells of the glass alone, which PET-MAD quenched and r²SCAN relaxed. They are from PBE0 with 1/ε∞ of exact exchange, in one snapshot of PET-MAD's zero-point and 300 K vibrations. The sheet is cut from the 2H crystal, as r²SCAN+rVV10 relaxes that. Its edges are the free sheet's in HSE06, each moved as spin–orbit coupling moves r²SCAN's. The code is our DFT code, but for the crystal, the spin–orbit shifts and the glass's ε∞, which are VASP's.", "check_against_measurements": {"summary": "This method failed its check, against 20 barriers for holes by photoemission on MoS₂ and WS₂ of one or more layers. A change of insulator was 1.31 eV off (root mean square), where 0.5 was allowed and predicting no change gives 1.28. The values were 1.0 eV off, and the worst, one each of TiO₂ and ZnO, 2.5 eV. Three changes of channel on silica were 0.95 eV off, against 0.57. Six conduction edges by internal photoemission were from 0.4 eV too low to 1.4 eV too high. These figures are from before hydrogen was tethered to the anions in the melt. The channel's gap, which the barrier for electrons subtracts, is unchecked, as are the density, the permittivity and the bonds.", "properties": {}}, "caveats": ["The barriers rest on the dipoles of the film's faces, which the potential and the assumed amount of hydrogen set, and the standard errors leave that out. The potential feels no long-range field, and nothing keeps a film unpolarised. So a stack's barriers are for the film's middle, between faces whose own can differ by 2 eV. An insulator that is grown on a sheet may meet it quite differently, and its screening of the sheet's gap isn't included.", "A stack has a gap if r²SCAN gives it over 0.3 eV at its one k-point. The others are averaged in, and the mean is unsound if they are the majority.", "By our own rule, a cell is partly crystallised if its cations' strongest Bragg peak is over half a perfect crystal's. Glassy ones have 0.15 to 0.4 of it, and some lie between.", "The hybrid's gaps of these glasses can miss those of real films by about 2 eV either way. Silica's is 9.9 eV against a measured 8.9 (Afanas'ev and Stesmans, 2000).", "The quick quench leaves defects in some films, such as molecules of water, or silicon with under four anions."], "this_stack": {"electron_barrier_ev": -1.025, "hole_barrier_ev": 3.912, "r2scan_gap_at_one_k_point_ev": 0.807}, "mean_of_all_stacks": {"electron_barrier_ev": -0.38, "hole_barrier_ev": 3.267, "percent_with_a_gap": 100.0}, "partly_crystallised": false, "strongest_bragg_peak_of_the_cations": 0.264, "closest_pair_across_without_hydrogen": {"atoms": "Se–O", "angstrom": 2.72}, "hydrogens_on_no_anion": 0, "oxygens_with_two_or_more_hydrogens": 1, "quench_ps": 15.3, "structure_from_learned_potential": {"lattice_angstrom": [[11.46, 0.0, 0.0], [-5.73, 9.924, 0.0], [0.0, 0.0, 25.853]], "sites_fractional": [["Mo", 0.1449, 0.6377, 0.0571], ["Se", 0.8123, 0.306, 0.9934], ["Se", 0.8119, 0.3052, 0.1215], ["Mo", 0.3121, 0.9709, 0.0578], ["Se", 0.9779, 0.6387, 0.9934], ["Se", 0.9793, 0.6383, 0.1215], ["Mo", 0.1435, 0.1366, 0.0587], ["Se", 0.812, 0.8058, 0.9938], ["Se", 0.8123, 0.8058, 0.122], ["Mo", 0.3114, 0.4712, 0.0571], ["Se", 0.9783, 0.1376, 0.9937], ["Se", 0.9783, 0.1399, 0.1225], ["Mo", 0.4781, 0.8053, 0.0583], ["Se", 0.1452, 0.471, 0.9928], ["Se", 0.1451, 0.4714, 0.1211], ["Mo", 0.4783, 0.3043, 0.0565], ["Se", 0.1451, 0.9714, 0.9939], ["Se", 0.146, 0.9709, 0.1223], ["Mo", 0.6454, 0.6401, 0.0578], ["Se", 0.3082, 0.3016, 0.9944], ["Se", 0.3136, 0.3054, 0.1206], ["Mo", 0.8123, 0.9724, 0.0582], ["Se", 0.4789, 0.6401, 0.9942], ["Se", 0.4774, 0.6375, 0.122], ["Mo", 0.6458, 0.1388, 0.0573], ["Se", 0.3125, 0.805, 0.9935], ["Se", 0.3101, 0.8033, 0.1214], ["Mo", 0.8132, 0.472, 0.0576], ["Se", 0.4782, 0.1371, 0.9929], ["Se", 0.4792, 0.1397, 0.1207], ["Mo", 0.9786, 0.805, 0.0579], ["Se", 0.647, 0.4743, 0.9944], ["Se", 0.6445, 0.4713, 0.1211], ["Mo", 0.9781, 0.3047, 0.0573], ["Se", 0.6451, 0.9702, 0.9943], ["Se", 0.6452, 0.973, 0.1219], ["O", 0.0041, 0.0654, 0.509], ["O", 0.7643, 0.1307, 0.5633], ["Ga", 0.5786, 0.4366, 0.8819], ["O", 0.3289, 0.7709, 0.4979], ["O", 0.7354, 0.9925, 0.4589], ["Ga", 0.4619, 0.4681, 0.4858], ["O", 0.4171, 0.1314, 0.7614], ["Ga", 0.5653, 0.6754, 0.5696], ["O", 0.3015, 0.8261, 0.702], ["Ga", 0.2577, 0.5695, 0.7885], ["O", 0.174, 0.6697, 0.8073], ["Ga", 0.9933, 0.5501, 0.7893], ["Ga", 0.9141, 0.1161, 0.4597], ["O", 0.4674, 0.9055, 0.7876], ["Ga", 0.3297, 0.3192, 0.2887], ["O", 0.6201, 0.6596, 0.7639], ["O", 0.1199, 0.9782, 0.3712], ["Ga", 0.7208, 0.9598, 0.5748], ["Ga", 0.6553, 0.4496, 0.5815], ["O", 0.1619, 0.4825, 0.2515], ["O", 0.25, 0.0648, 0.5538], ["O", 0.9148, 0.2337, 0.3133], ["O", 0.9615, 0.5155, 0.3271], ["O", 0.0281, 0.6692, 0.7221], ["Ga", 0.6214, 0.1488, 0.5521], ["O", 0.4749, 0.7839, 0.406], ["Ga", 0.2446, 0.0538, 0.7207], ["O", 0.5797, 0.4169, 0.7245], ["Ga", 0.3675, 0.6558, 0.4561], ["Ga", 0.2806, 0.8418, 0.7802], ["O", 0.6038, 0.2126, 0.4858], ["O", 0.3862, 0.9776, 0.3334], ["O", 0.0736, 0.5088, 0.651], ["Ga", 0.3779, 0.6025, 0.6675], ["O", 0.8266, 0.4144, 0.6932], ["O", 0.6882, 0.7359, 0.3803], ["Ga", 0.0182, 0.3068, 0.8142], ["Ga", 0.7155, 0.3902, 0.7477], ["Ga", 0.0792, 0.7011, 0.3436], ["Ga", 0.875, 0.5926, 0.671], ["O", 0.647, 0.462, 0.3429], ["Ga", 0.8373, 0.9677, 0.8001], ["O", 0.5834, 0.5303, 0.5445], ["Ga", 0.3777, 0.8035, 0.5663], ["O", 0.5854, 0.0501, 0.6891], ["O", 0.1989, 0.7856, 0.3964], ["O", 0.9689, 0.1346, 0.8129], ["O", 0.1638, 0.7543, 0.2801], ["Ga", 0.546, 0.0754, 0.7587], ["O", 0.002, 0.6773, 0.6195], ["O", 0.9171, 0.6971, 0.3589], ["Ga", 0.5559, 0.55, 0.3741], ["O", 0.6826, 0.8684, 0.8419], ["O", 0.1566, 0.3465, 0.5446], ["O", 0.7087, 0.1089, 0.8742], ["O", 0.06, 0.502, 0.5476], ["O", 0.3807, 0.6483, 0.7344], ["Ga", 0.678, 0.8892, 0.4012], ["O", 0.8972, 0.8402, 0.798], ["O", 0.7105, 0.9351, 0.7476], ["Ga", 0.7719, 0.5795, 0.4741], ["O", 0.8743, 0.7668, 0.4637], ["Ga", 0.4288, 0.3027, 0.762], ["O", 0.3126, 0.6399, 0.6064], ["O", 0.4193, 0.2258, 0.291], ["Ga", 0.7644, 0.3037, 0.4473], ["O", 0.7101, 0.5368, 0.6404], ["O", 0.2702, 0.2306, 0.7231], ["O", 0.2478, 0.8254, 0.6072], ["Ga", 0.0366, 0.4097, 0.3047], ["Ga", 0.0711, 0.3996, 0.4955], ["Ga", 0.7522, 0.6648, 0.8088], ["O", 0.201, 0.414, 0.8301], ["O", 0.3126, 0.0014, 0.4558], ["O", 0.4653, 0.0085, 0.5812], ["O", 0.7985, 0.9596, 0.6394], ["Ga", 0.1506, 0.6966, 0.6646], ["O", 0.4291, 0.1978, 0.3939], ["O", 0.4437, 0.6133, 0.5102], ["Ga", 0.4392, 0.0812, 0.2703], ["O", 0.1928, 0.5087, 0.4487], ["Ga", 0.2151, 0.395, 0.3968], ["O", 0.5813, 0.2676, 0.5867], ["O", 0.9255, 0.392, 0.8406], ["O", 0.4442, 0.4543, 0.9154], ["Ga", 0.9913, 0.8208, 0.7416], ["O", 0.2505, 0.3032, 0.2276], ["Ga", 0.6441, 0.6055, 0.6964], ["Ga", 0.7399, 0.1611, 0.3276], ["O", 0.2088, 0.2681, 0.3433], ["O", 0.0607, 0.9639, 0.6936], ["Ga", 0.3752, 0.4798, 0.857], ["O", 0.7179, 0.2751, 0.3776], ["O", 0.0586, 0.4381, 0.7574], ["O", 0.9014, 0.2773, 0.4707], ["O", 0.8326, 0.7128, 0.7037], ["O", 0.736, 0.8211, 0.5447], ["O", 0.6184, 0.1889, 0.289], ["O", 0.6265, 0.3105, 0.8878], ["O", 0.2363, 0.4256, 0.6596], ["O", 0.3084, 0.9351, 0.8567], ["Ga", 0.3101, 0.5596, 0.295], ["O", 0.1874, 0.4998, 0.35], ["Ga", 0.1628, 0.4656, 0.5985], ["Ga", 0.9858, 0.6058, 0.5548], ["O", 0.8454, 0.4911, 0.4357], ["O", 0.808, 0.5195, 0.536], ["Ga", 0.9058, 0.8808, 0.5204], ["Ga", 0.7421, 0.2766, 0.8541], ["Ga", 0.1441, 0.889, 0.5758], ["Ga", 0.8178, 0.5028, 0.3643], ["Ga", 0.5481, 0.7763, 0.7848], ["Ga", 0.3959, 0.1679, 0.5983], ["O", 0.5423, 0.6325, 0.6458], ["O", 0.3872, 0.7484, 0.2925], ["Ga", 0.5591, 0.2742, 0.3422], ["Ga", 0.2431, 0.2732, 0.657], ["O", 0.0843, 0.7695, 0.5175], ["O", 0.0985, 0.1533, 0.6169], ["O", 0.3575, 0.3042, 0.6023], ["O", 0.3988, 0.4976, 0.4162], ["Ga", 0.4299, 0.1862, 0.4655], ["Ga", 0.2881, 0.0083, 0.3836], ["O", 0.1708, 0.9165, 0.7698], ["Ga", 0.7502, 0.0436, 0.6909], ["O", 0.4365, 0.5064, 0.3095], ["Ga", 0.9648, 0.3719, 0.6948], ["O", 0.5434, 0.8289, 0.5853], ["O", 0.9076, 0.1981, 0.6952], ["O", 0.6082, 0.4995, 0.443], ["Ga", 0.1861, 0.1962, 0.5478], ["O", 0.343, 0.073, 0.6598], ["O", 0.8238, 0.5396, 0.7901], ["Ga", 0.0783, 0.112, 0.3729], ["O", 0.0815, 0.2284, 0.4261], ["Ga", 0.2146, 0.8176, 0.4667], ["Ga", 0.4164, 0.9614, 0.6545], ["Ga", 0.4553, 0.8674, 0.3487], ["O", 0.6885, 0.2368, 0.7818], ["O", 0.3547, 0.2809, 0.495], ["O", 0.7094, 0.6093, 0.873], ["Ga", 0.8817, 0.8156, 0.3918], ["O", 0.9814, 0.8817, 0.5846], ["Ga", 0.9712, 0.986, 0.639], ["O", 0.4146, 0.6478, 0.8318], ["O", 0.8972, 0.9836, 0.3871], ["O", 0.6442, 0.9794, 0.3461], ["O", 0.4472, 0.3827, 0.8229], ["O", 0.3564, 0.9727, 0.2178], ["H", 0.114, 0.6789, 0.257], ["H", 0.3068, 0.7566, 0.2818], ["H", 0.2013, 0.3524, 0.2284], ["H", 0.2768, 0.8965, 0.2327], ["H", 0.3075, 0.0172, 0.8493], ["H", 0.7002, 0.101, 0.9113], ["H", 0.4002, 0.9628, 0.8667], ["H", 0.6688, 0.9386, 0.8576]]}, "structure_after_r2scan": {"lattice_angstrom": [[11.46, 0.0, 0.0], [-5.73, 9.924, 0.0], [0.0, 0.0, 25.853]], "sites_fractional": [["Mo", 0.1243, 0.6168, 0.0564], ["Se", 0.7928, 0.2856, 0.9921], ["Se", 0.7919, 0.2844, 0.1206], ["Mo", 0.2918, 0.9507, 0.0567], ["Se", 0.9584, 0.6181, 0.992], ["Se", 0.9584, 0.6171, 0.121], ["Mo", 0.1235, 0.116, 0.057], ["Se", 0.7914, 0.7848, 0.9924], ["Se", 0.7918, 0.7848, 0.1213], ["Mo", 0.2917, 0.4504, 0.0564], ["Se", 0.9578, 0.1166, 0.9922], ["Se", 0.9584, 0.1182, 0.1213], ["Mo", 0.4573, 0.7845, 0.0578], ["Se", 0.1256, 0.4507, 0.9918], ["Se", 0.1249, 0.4501, 0.1206], ["Mo", 0.4575, 0.2837, 0.0552], ["Se", 0.1245, 0.9501, 0.9924], ["Se", 0.1251, 0.9502, 0.1212], ["Mo", 0.6245, 0.6193, 0.057], ["Se", 0.2877, 0.2813, 0.9923], ["Se", 0.2924, 0.283, 0.1196], ["Mo", 0.7918, 0.9511, 0.057], ["Se", 0.458, 0.6201, 0.9933], ["Se", 0.4569, 0.6167, 0.1217], ["Mo", 0.6252, 0.1184, 0.056], ["Se", 0.2918, 0.7838, 0.9926], ["Se", 0.2893, 0.7831, 0.1212], ["Mo", 0.7927, 0.4515, 0.0565], ["Se", 0.4574, 0.1162, 0.9914], ["Se", 0.4595, 0.1199, 0.1196], ["Mo", 0.9577, 0.7837, 0.0568], ["Se", 0.6264, 0.4536, 0.9935], ["Se", 0.6238, 0.4501, 0.1203], ["Mo", 0.9586, 0.2841, 0.0563], ["Se", 0.6241, 0.9492, 0.9929], ["Se", 0.6251, 0.9528, 0.1212], ["O", 0.0099, 0.0737, 0.5107], ["O", 0.7686, 0.1318, 0.5602], ["Ga", 0.5768, 0.4348, 0.8834], ["O", 0.335, 0.7766, 0.4978], ["O", 0.7475, 0.9986, 0.4568], ["Ga", 0.468, 0.474, 0.486], ["O", 0.4251, 0.1357, 0.7592], ["Ga", 0.5698, 0.6798, 0.57], ["O", 0.3051, 0.8366, 0.7032], ["Ga", 0.2607, 0.5753, 0.7885], ["O", 0.1774, 0.676, 0.8072], ["Ga", 0.9962, 0.5548, 0.7915], ["Ga", 0.9196, 0.1301, 0.4648], ["O", 0.4716, 0.9104, 0.7884], ["Ga", 0.334, 0.3229, 0.2897], ["O", 0.6237, 0.6647, 0.7641], ["O", 0.1208, 0.9827, 0.3748], ["Ga", 0.7276, 0.9631, 0.5753], ["Ga", 0.6621, 0.456, 0.5816], ["O", 0.1689, 0.4877, 0.2517], ["O", 0.2578, 0.0715, 0.5537], ["O", 0.9206, 0.2373, 0.3142], ["O", 0.9671, 0.5165, 0.3275], ["O", 0.0315, 0.6778, 0.7227], ["Ga", 0.6258, 0.1523, 0.5519], ["O", 0.484, 0.7901, 0.406], ["Ga", 0.251, 0.0568, 0.7207], ["O", 0.5856, 0.422, 0.7245], ["Ga", 0.3761, 0.6638, 0.4556], ["Ga", 0.2861, 0.8512, 0.7835], ["O", 0.6072, 0.2167, 0.4858], ["O", 0.3901, 0.9829, 0.3346], ["O", 0.0841, 0.5196, 0.6522], ["Ga", 0.3832, 0.6067, 0.6676], ["O", 0.8329, 0.4224, 0.6931], ["O", 0.6949, 0.7377, 0.3806], ["Ga", 0.0211, 0.3124, 0.815], ["Ga", 0.7206, 0.3943, 0.7479], ["Ga", 0.0852, 0.7016, 0.3438], ["Ga", 0.8799, 0.6011, 0.6721], ["O", 0.6513, 0.4642, 0.3439], ["Ga", 0.8395, 0.9725, 0.8011], ["O", 0.5808, 0.5301, 0.5468], ["Ga", 0.3838, 0.8076, 0.5663], ["O", 0.5909, 0.0533, 0.6887], ["O", 0.2033, 0.7875, 0.397], ["O", 0.9728, 0.141, 0.8086], ["O", 0.1677, 0.7595, 0.2806], ["Ga", 0.5535, 0.0795, 0.7589], ["O", 0.0069, 0.6844, 0.6206], ["O", 0.9234, 0.6984, 0.3587], ["Ga", 0.5616, 0.5544, 0.3743], ["O", 0.6851, 0.8661, 0.8416], ["O", 0.1607, 0.3532, 0.5449], ["O", 0.7238, 0.1143, 0.8723], ["O", 0.066, 0.5112, 0.5487], ["O", 0.3834, 0.6557, 0.7338], ["Ga", 0.6922, 0.897, 0.3982], ["O", 0.8988, 0.8439, 0.7987], ["O", 0.7144, 0.9419, 0.748], ["Ga", 0.7823, 0.5897, 0.4729], ["O", 0.8845, 0.7768, 0.4624], ["Ga", 0.4347, 0.3058, 0.7621], ["O", 0.3232, 0.6429, 0.6048], ["O", 0.4214, 0.2272, 0.2922], ["Ga", 0.7682, 0.3103, 0.4478], ["O", 0.7153, 0.542, 0.6407], ["O", 0.2759, 0.2336, 0.723], ["O", 0.2537, 0.828, 0.6075], ["Ga", 0.0429, 0.4126, 0.3041], ["Ga", 0.0789, 0.4118, 0.4964], ["Ga", 0.7532, 0.668, 0.8105], ["O", 0.2034, 0.4184, 0.829], ["O", 0.3161, 0.0057, 0.456], ["O", 0.4711, 0.0121, 0.5811], ["O", 0.8044, 0.9643, 0.6398], ["Ga", 0.1549, 0.7054, 0.6666], ["O", 0.4339, 0.203, 0.3947], ["O", 0.4536, 0.6223, 0.509], ["Ga", 0.4434, 0.0851, 0.2701], ["O", 0.2007, 0.5155, 0.4489], ["Ga", 0.2203, 0.3983, 0.3974], ["O", 0.5878, 0.2734, 0.5864], ["O", 0.929, 0.3981, 0.8413], ["O", 0.4394, 0.4495, 0.9146], ["Ga", 0.9949, 0.8271, 0.7429], ["O", 0.2545, 0.3071, 0.2292], ["Ga", 0.6496, 0.6115, 0.6971], ["Ga", 0.7454, 0.1662, 0.3274], ["O", 0.2147, 0.2701, 0.3452], ["O", 0.0675, 0.9673, 0.6934], ["Ga", 0.3764, 0.4823, 0.8567], ["O", 0.7237, 0.2794, 0.3782], ["O", 0.0609, 0.4446, 0.7578], ["O", 0.9068, 0.289, 0.4733], ["O", 0.8375, 0.7238, 0.7027], ["O", 0.7436, 0.8247, 0.5449], ["O", 0.6222, 0.1926, 0.2899], ["O", 0.6186, 0.3034, 0.8827], ["O", 0.2416, 0.4301, 0.6598], ["O", 0.3085, 0.9355, 0.8588], ["Ga", 0.3169, 0.5643, 0.295], ["O", 0.1929, 0.5019, 0.35], ["Ga", 0.1691, 0.4729, 0.5992], ["Ga", 0.991, 0.6145, 0.556], ["O", 0.8515, 0.497, 0.4355], ["O", 0.8139, 0.5299, 0.5359], ["Ga", 0.9138, 0.8877, 0.5199], ["Ga", 0.7457, 0.2787, 0.8546], ["Ga", 0.1535, 0.8966, 0.5761], ["Ga", 0.8229, 0.5048, 0.3638], ["Ga", 0.5498, 0.7794, 0.7848], ["Ga", 0.4027, 0.1756, 0.5986], ["O", 0.5486, 0.6391, 0.6465], ["O", 0.3923, 0.7528, 0.294], ["Ga", 0.5624, 0.2766, 0.3425], ["Ga", 0.2451, 0.2759, 0.6579], ["O", 0.0909, 0.7761, 0.5181], ["O", 0.102, 0.157, 0.6172], ["O", 0.3586, 0.3076, 0.6023], ["O", 0.4042, 0.5002, 0.4165], ["Ga", 0.4323, 0.1901, 0.4661], ["Ga", 0.291, 0.0144, 0.3839], ["O", 0.1748, 0.9236, 0.7714], ["Ga", 0.7572, 0.0503, 0.6913], ["O", 0.4418, 0.5096, 0.3108], ["Ga", 0.9708, 0.3808, 0.695], ["O", 0.5504, 0.8343, 0.5849], ["O", 0.9129, 0.207, 0.6907], ["O", 0.616, 0.5069, 0.4443], ["Ga", 0.193, 0.2041, 0.5491], ["O", 0.3468, 0.0764, 0.6586], ["O", 0.8282, 0.5463, 0.7893], ["Ga", 0.0755, 0.1156, 0.3723], ["O", 0.0781, 0.2315, 0.4254], ["Ga", 0.2196, 0.8222, 0.4668], ["Ga", 0.4223, 0.9666, 0.6548], ["Ga", 0.4603, 0.8735, 0.3497], ["O", 0.6978, 0.2409, 0.7807], ["O", 0.3583, 0.2866, 0.4947], ["O", 0.7103, 0.607, 0.8738], ["Ga", 0.8925, 0.822, 0.3894], ["O", 0.9897, 0.8882, 0.5842], ["Ga", 0.9762, 0.9883, 0.6393], ["O", 0.4169, 0.6516, 0.8313], ["O", 0.8955, 0.9815, 0.3781], ["O", 0.6485, 0.9854, 0.346], ["O", 0.4515, 0.39, 0.8214], ["O", 0.3631, 0.9715, 0.219], ["H", 0.1149, 0.6893, 0.2557], ["H", 0.315, 0.7627, 0.2812], ["H", 0.2062, 0.3574, 0.2286], ["H", 0.2795, 0.8984, 0.2329], ["H", 0.2735, 0.9966, 0.8609], ["H", 0.7145, 0.1035, 0.9094], ["H", 0.3988, 0.9825, 0.8729], ["H", 0.6681, 0.9295, 0.8608]]}, "definitions": "The barrier for holes is the channel's valence edge less the insulator's, and that for electrons is the insulator's conduction edge less the channel's. By our own rule, the glass's valence edge passes over one filled level for every 20 anions, which in oxides usually puts it 0.2 to 0.7 eV under the highest, and with nitrogen can put it further. Its conduction edge passes over up to as many empty levels that are spread over fewer than ten atoms.", "run_times": ["r²SCAN and HSE06 on the channel in our DFT code, 2 runs (3 to 12 atoms): 10 to 58 s each on 16 vCPUs (AMD EPYC).", "melt, quench and vibrations of the glass with PET-MAD, 6 runs (125 atoms): 2,142 to 2,286 s each on 4 vCPUs (AMD EPYC).", "r²SCAN relaxation of the glass in our DFT code, 6 runs (125 atoms): 135 to 645 s each on 16 vCPUs (AMD EPYC, Intel Xeon).", "levels of the glass in our DFT code, once with HSE06 and twice with dielectric-dependent PBE0, 6 runs (125 atoms): 434 to 827 s each on 16 vCPUs (AMD EPYC).", "melt and quench of the film with PET-MAD, 16 runs (157 atoms): 2,646 to 3,785 s each on 4 vCPUs (AMD EPYC).", "relaxation of the sheet on the film with PET-MAD and D3, 16 runs (193 atoms): 427 to 853 s each on 4 vCPUs (AMD EPYC, Intel Xeon).", "r²SCAN+rVV10 relaxation of the stack in our DFT code, 15 runs (193 atoms): 81 to 171 s each on 16 vCPUs (AMD EPYC, Intel Xeon).", "r²SCAN+rVV10 relaxation of the stack in our DFT code, with no result as it stopped with an error, 2 runs: 254 to 719 s each on 16 vCPUs (AMD EPYC, Intel Xeon)."]}